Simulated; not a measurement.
{"material": "amorphous Ti₀.₆Y₀.₄O₁.₈ on GaN", "family": "amorphous insulators on GaN and silicon carbide", "design": {"channel": "GaN", "host": "Ti", "guest": "Y", "share": 0.4, "nitrogen": 0}, "what": "one periodic stack of amorphous Ti₀.₆Y₀.₄O₁.₈ and GaN(0001), with two interfaces", "formula": "Ga120Ti24Y16H18N120O81", "method": "Quenched from the melt with the learned potential PET-MAD, and partly relaxed in r²SCAN with the channel's inner planes held. The barriers use this stack's line-up, HSE06 edges for the channel, and dielectric-dependent PBE0 edges for the vibrating glass. The channel is two mirrored halves, whose backs are capped with hydrogen and face each other across a gap.", "check_against_measurements": {"summary": "Barriers for holes were compared with 18 photoemission values from three groups, mostly of simple oxides on GaN. A change of insulator within one group's values was 0.63 eV off, against 1.03 eV for predicting no change, but among the metal oxides alone it was hardly better than predicting no change. Barriers for electrons failed the same check (1.6 eV off, no better than no change), and oxynitrides, the interface's own dipole and the other properties are unchecked.", "properties": {"barrier for holes": {"bar": "missed, with an error in a change of 0.63 eV, where 0.5 was allowed and predicting no change gives 1.03", "least_change_taken_as_resolved": "0.65 eV"}}, "failed": {"barrier for electrons": "an error in a change of 1.63 eV, against a bar of 0.50 and 1.60 for predicting no change"}}, "known_limit": "Against 12 measured cases on GaN and SiC, ten of this method's conduction edges were within about 0.8 eV, as often high as low. MgO's was about 3 eV too low, and that of an oxide of Al and Ti 1.5 eV too high. So a change in the barrier for electrons between insulators was no better than predicting none.", "caveats": ["By our own rule, a cell is partly crystallised if its cations' strongest Bragg peak is over half a perfect crystal's. Glassy ones have 0.15 to 0.4 of it, and some lie between.", "The hybrid's gaps of these glasses can miss those of real films by about 2 eV either way. Silica's is 9.9 eV against a measured 8.9 (Afanas'ev and Stesmans, 2000), and MgO's barriers on GaN are 2.3 eV for holes and 0.1 for electrons, against a measured 1.2 and 2.8 (Supardan and colleagues, 2019)."], "against_photoemission": "This very pair wasn't compared. In the check's TiO₂ on GaN, the insulator's conduction edge over the channel's valence edge is 0.53 eV above one group's measured value, and the barrier for holes is 0.34 eV above one group's measured value. This design may miss by another amount.", "quench_ps": 13.8, "partly_crystallised": false, "strongest_bragg_peak_of_the_cations": 0.302, "barriers_ev": {"electrons": 1.049, "holes": 0.884}, "r2scan_gap_at_one_k_point_ev": 2.068, "largest_force_left_ev_angstrom": 0.106, "structure_from_learned_potential": {"lattice_angstrom": [[9.567, 5.524, 0.0], [-9.567, 5.524, 0.0], [0.0, 0.0, 46.475]], "sites_fractional": [["Ga", 0.9972, 0.5015, 0.6044], ["Ga", 0.168, 0.8309, 0.6049], ["Ga", 0.9955, 0.9978, 0.6029], ["Ga", 0.1693, 0.3364, 0.6036], ["Ga", 0.3348, 0.6668, 0.6031], ["Ga", 0.3273, 0.1613, 0.6034], ["Ga", 0.5015, 0.5003, 0.6046], ["Ga", 0.6645, 0.834, 0.6026], ["Ga", 0.4986, 0.0034, 0.6042], ["Ga", 0.665, 0.3322, 0.6027], ["Ga", 0.8331, 0.6677, 0.6055], ["Ga", 0.834, 0.1668, 0.6039], ["N", 0.1658, 0.6633, 0.5904], ["N", 0.3308, 0.9984, 0.5892], ["N", 0.1621, 0.1665, 0.5901], ["N", 0.3368, 0.5005, 0.5896], ["N", 0.4994, 0.8352, 0.5896], ["N", 0.4968, 0.3313, 0.5906], ["N", 0.6668, 0.6671, 0.5907], ["N", 0.8309, 0.0001, 0.5893], ["N", 0.6694, 0.1688, 0.5901], ["N", 0.8315, 0.5016, 0.5902], ["N", 0.9985, 0.8314, 0.5905], ["N", 0.0003, 0.3354, 0.5908], ["Ga", 0.1665, 0.6664, 0.5482], ["Ga", 0.3329, 0.9995, 0.5479], ["Ga", 0.1661, 0.1667, 0.5479], ["Ga", 0.3341, 0.5002, 0.5478], ["Ga", 0.4999, 0.8338, 0.5478], ["Ga", 0.4993, 0.3331, 0.5481], ["Ga", 0.667, 0.6665, 0.5482], ["Ga", 0.8332, 0.0002, 0.5475], ["Ga", 0.667, 0.1666, 0.548], ["Ga", 0.8334, 0.5007, 0.5481], ["Ga", 0.9999, 0.8326, 0.5484], ["Ga", 0.0001, 0.3338, 0.5483], ["N", 0.0, 0.5, 0.5341], ["N", 0.1667, 0.8333, 0.5341], ["N", 0.0, 0.0, 0.5341], ["N", 0.1667, 0.3333, 0.5341], ["N", 0.3333, 0.6667, 0.5341], ["N", 0.3333, 0.1667, 0.5341], ["N", 0.5, 0.5, 0.5341], ["N", 0.6667, 0.8333, 0.5341], ["N", 0.5, 0.0, 0.5341], ["N", 0.6667, 0.3333, 0.5341], ["N", 0.8333, 0.6667, 0.5341], ["N", 0.8333, 0.1667, 0.5341], ["Ga", 0.0, 0.5, 0.4919], ["Ga", 0.1667, 0.8333, 0.4919], ["Ga", 0.0, 0.0, 0.4919], ["Ga", 0.1667, 0.3333, 0.4919], ["Ga", 0.3333, 0.6667, 0.4919], ["Ga", 0.3333, 0.1667, 0.4919], ["Ga", 0.5, 0.5, 0.4919], ["Ga", 0.6667, 0.8333, 0.4919], ["Ga", 0.5, 0.0, 0.4919], ["Ga", 0.6667, 0.3333, 0.4919], ["Ga", 0.8333, 0.6667, 0.4919], ["Ga", 0.8333, 0.1667, 0.4919], ["N", 0.1667, 0.6667, 0.4782], ["N", 0.3333, 1.0, 0.4782], ["N", 0.1667, 0.1667, 0.4782], ["N", 0.3333, 0.5, 0.4782], ["N", 0.5, 0.8333, 0.4782], ["N", 0.5, 0.3333, 0.4782], ["N", 0.6667, 0.6667, 0.4782], ["N", 0.8333, 1.0, 0.4782], ["N", 0.6667, 0.1667, 0.4782], ["N", 0.8333, 0.5, 0.4782], ["N", 0.0, 0.8333, 0.4782], ["N", 1.0, 0.3333, 0.4782], ["Ga", 0.1667, 0.6667, 0.4361], ["Ga", 0.3333, 1.0, 0.4361], ["Ga", 0.1667, 0.1667, 0.4361], ["Ga", 0.3333, 0.5, 0.4361], ["Ga", 0.5, 0.8333, 0.4361], ["Ga", 0.5, 0.3333, 0.4361], ["Ga", 0.6667, 0.6667, 0.4361], ["Ga", 0.8333, 1.0, 0.4361], ["Ga", 0.6667, 0.1667, 0.4361], ["Ga", 0.8333, 0.5, 0.4361], ["Ga", 0.0, 0.8333, 0.4361], ["Ga", 1.0, 0.3333, 0.4361], ["N", 0.0, 0.5, 0.4223], ["N", 0.1667, 0.8333, 0.4223], ["N", 0.0, 0.0, 0.4223], ["N", 0.1667, 0.3333, 0.4223], ["N", 0.3333, 0.6667, 0.4223], ["N", 0.3333, 0.1667, 0.4223], ["N", 0.5, 0.5, 0.4223], ["N", 0.6667, 0.8333, 0.4223], ["N", 0.5, 0.0, 0.4223], ["N", 0.6667, 0.3333, 0.4223], ["N", 0.8333, 0.6667, 0.4223], ["N", 0.8333, 0.1667, 0.4223], ["Ga", 0.0, 0.5, 0.3802], ["Ga", 0.1667, 0.8333, 0.3802], ["Ga", 0.0, 0.0, 0.3802], ["Ga", 0.1667, 0.3333, 0.3802], ["Ga", 0.3333, 0.6667, 0.3802], ["Ga", 0.3333, 0.1667, 0.3802], ["Ga", 0.5, 0.5, 0.3802], ["Ga", 0.6667, 0.8333, 0.3802], ["Ga", 0.5, 0.0, 0.3802], ["Ga", 0.6667, 0.3333, 0.3802], ["Ga", 0.8333, 0.6667, 0.3802], ["Ga", 0.8333, 0.1667, 0.3802], ["N", 0.1667, 0.6667, 0.3664], ["N", 0.3333, 1.0, 0.3664], ["N", 0.1667, 0.1667, 0.3664], ["N", 0.3333, 0.5, 0.3664], ["N", 0.5, 0.8333, 0.3664], ["N", 0.5, 0.3333, 0.3664], ["N", 0.6667, 0.6667, 0.3664], ["N", 0.8333, 1.0, 0.3664], ["N", 0.6667, 0.1667, 0.3664], ["N", 0.8333, 0.5, 0.3664], ["N", 0.0, 0.8333, 0.3664], ["N", 1.0, 0.3333, 0.3664], ["H", 0.3333, 1.0, 0.3445], ["H", 0.1667, 0.1667, 0.3445], ["H", 0.3333, 0.5, 0.3445], ["H", 0.5, 0.8333, 0.3445], ["H", 0.6667, 0.6667, 0.3445], ["H", 0.6667, 0.1667, 0.3445], ["H", 0.8333, 0.5, 0.3445], ["H", 0.0, 0.8333, 0.3445], ["H", 1.0, 0.3333, 0.3445], ["Ga", 0.9965, 0.5022, 0.0026], ["Ga", 0.1662, 0.8352, 0.9985], ["Ga", 0.9999, 0.0019, 0.9999], ["Ga", 0.1667, 0.3363, 0.0012], ["Ga", 0.3358, 0.6715, 0.0011], ["Ga", 0.332, 0.1732, 0.9999], ["Ga", 0.5, 0.503, 0.0014], ["Ga", 0.6668, 0.837, 0.0003], ["Ga", 0.5004, 0.0045, 0.0009], ["Ga", 0.6624, 0.3317, 0.003], ["Ga", 0.8321, 0.6705, 0.0022], ["Ga", 0.8402, 0.1706, 0.9971], ["N", 0.1667, 0.6695, 0.0137], ["N", 0.3323, 0.0043, 0.0129], ["N", 0.1645, 0.1682, 0.0142], ["N", 0.3325, 0.504, 0.0146], ["N", 0.501, 0.8378, 0.0143], ["N", 0.4985, 0.3356, 0.0152], ["N", 0.6656, 0.6709, 0.0143], ["N", 0.8332, 0.0022, 0.0135], ["N", 0.6716, 0.1677, 0.0133], ["N", 0.8298, 0.5019, 0.0151], ["N", 0.0009, 0.8359, 0.0137], ["N", 0.0001, 0.3367, 0.0142], ["Ga", 0.1671, 0.6676, 0.0559], ["Ga", 0.3329, 0.0006, 0.0554], ["Ga", 0.1665, 0.1666, 0.0559], ["Ga", 0.333, 0.5004, 0.0562], ["Ga", 0.5005, 0.8339, 0.0561], ["Ga", 0.4993, 0.3334, 0.0565], ["Ga", 0.6663, 0.6674, 0.0562], ["Ga", 0.8335, 0.0008, 0.0554], ["Ga", 0.6683, 0.1663, 0.0556], ["Ga", 0.8329, 0.5003, 0.0567], ["Ga", 0.0009, 0.8342, 0.0558], ["Ga", 0.9996, 0.3328, 0.0559], ["N", 0.0, 0.5, 0.0697], ["N", 0.1667, 0.8333, 0.0697], ["N", 0.0, 0.0, 0.0697], ["N", 0.1667, 0.3333, 0.0697], ["N", 0.3333, 0.6667, 0.0697], ["N", 0.3333, 0.1667, 0.0697], ["N", 0.5, 0.5, 0.0697], ["N", 0.6667, 0.8333, 0.0697], ["N", 0.5, 0.0, 0.0697], ["N", 0.6667, 0.3333, 0.0697], ["N", 0.8333, 0.6667, 0.0697], ["N", 0.8333, 0.1667, 0.0697], ["Ga", 0.0, 0.5, 0.1118], ["Ga", 0.1667, 0.8333, 0.1118], ["Ga", 0.0, 0.0, 0.1118], ["Ga", 0.1667, 0.3333, 0.1118], ["Ga", 0.3333, 0.6667, 0.1118], ["Ga", 0.3333, 0.1667, 0.1118], ["Ga", 0.5, 0.5, 0.1118], ["Ga", 0.6667, 0.8333, 0.1118], ["Ga", 0.5, 0.0, 0.1118], ["Ga", 0.6667, 0.3333, 0.1118], ["Ga", 0.8333, 0.6667, 0.1118], ["Ga", 0.8333, 0.1667, 0.1118], ["N", 0.1667, 0.6667, 0.1255], ["N", 0.3333, 1.0, 0.1255], ["N", 0.1667, 0.1667, 0.1255], ["N", 0.3333, 0.5, 0.1255], ["N", 0.5, 0.8333, 0.1255], ["N", 0.5, 0.3333, 0.1255], ["N", 0.6667, 0.6667, 0.1255], ["N", 0.8333, 1.0, 0.1255], ["N", 0.6667, 0.1667, 0.1255], ["N", 0.8333, 0.5, 0.1255], ["N", 0.0, 0.8333, 0.1255], ["N", 1.0, 0.3333, 0.1255], ["Ga", 0.1667, 0.6667, 0.1676], ["Ga", 0.3333, 1.0, 0.1676], ["Ga", 0.1667, 0.1667, 0.1676], ["Ga", 0.3333, 0.5, 0.1676], ["Ga", 0.5, 0.8333, 0.1676], ["Ga", 0.5, 0.3333, 0.1676], ["Ga", 0.6667, 0.6667, 0.1676], ["Ga", 0.8333, 1.0, 0.1676], ["Ga", 0.6667, 0.1667, 0.1676], ["Ga", 0.8333, 0.5, 0.1676], ["Ga", 0.0, 0.8333, 0.1676], ["Ga", 1.0, 0.3333, 0.1676], ["N", 0.0, 0.5, 0.1814], ["N", 0.1667, 0.8333, 0.1814], ["N", 0.0, 0.0, 0.1814], ["N", 0.1667, 0.3333, 0.1814], ["N", 0.3333, 0.6667, 0.1814], ["N", 0.3333, 0.1667, 0.1814], ["N", 0.5, 0.5, 0.1814], ["N", 0.6667, 0.8333, 0.1814], ["N", 0.5, 0.0, 0.1814], ["N", 0.6667, 0.3333, 0.1814], ["N", 0.8333, 0.6667, 0.1814], ["N", 0.8333, 0.1667, 0.1814], ["Ga", 0.0, 0.5, 0.2235], ["Ga", 0.1667, 0.8333, 0.2235], ["Ga", 0.0, 0.0, 0.2235], ["Ga", 0.1667, 0.3333, 0.2235], ["Ga", 0.3333, 0.6667, 0.2235], ["Ga", 0.3333, 0.1667, 0.2235], ["Ga", 0.5, 0.5, 0.2235], ["Ga", 0.6667, 0.8333, 0.2235], ["Ga", 0.5, 0.0, 0.2235], ["Ga", 0.6667, 0.3333, 0.2235], ["Ga", 0.8333, 0.6667, 0.2235], ["Ga", 0.8333, 0.1667, 0.2235], ["N", 0.1667, 0.6667, 0.2373], ["N", 0.3333, 1.0, 0.2373], ["N", 0.1667, 0.1667, 0.2373], ["N", 0.3333, 0.5, 0.2373], ["N", 0.5, 0.8333, 0.2373], ["N", 0.5, 0.3333, 0.2373], ["N", 0.6667, 0.6667, 0.2373], ["N", 0.8333, 1.0, 0.2373], ["N", 0.6667, 0.1667, 0.2373], ["N", 0.8333, 0.5, 0.2373], ["N", 0.0, 0.8333, 0.2373], ["N", 1.0, 0.3333, 0.2373], ["H", 0.3333, 1.0, 0.2593], ["H", 0.1667, 0.1667, 0.2593], ["H", 0.3333, 0.5, 0.2593], ["H", 0.5, 0.8333, 0.2593], ["H", 0.6667, 0.6667, 0.2593], ["H", 0.6667, 0.1667, 0.2593], ["H", 0.8333, 0.5, 0.2593], ["H", 0.0, 0.8333, 0.2593], ["H", 1.0, 0.3333, 0.2593], ["O", 0.4124, 0.9878, 0.8574], ["O", 0.6606, 0.3341, 0.9631], ["O", 0.5831, 0.8044, 0.7413], ["Y", 0.5239, 0.9053, 0.7787], ["Ti", 0.9144, 0.4683, 0.7647], ["Y", 0.6379, 0.734, 0.8439], ["O", 0.5492, 0.1796, 0.7001], ["O", 0.7005, 0.0034, 0.6912], ["Ti", 0.3403, 0.516, 0.6648], ["O", 0.9594, 0.484, 0.6446], ["O", 0.1008, 0.8416, 0.8448], ["O", 0.187, 0.4349, 0.8631], ["Ti", 0.3914, 0.0368, 0.7207], ["Ti", 0.2695, 0.8531, 0.8358], ["O", 0.1695, 0.1023, 0.799], ["O", 0.611, 0.9071, 0.85], ["O", 0.8094, 0.6425, 0.646], ["Y", 0.9636, 0.1487, 0.7722], ["O", 0.991, 0.2137, 0.8216], ["O", 0.9926, 0.9984, 0.9602], ["O", 0.8112, 0.1099, 0.7371], ["O", 0.9841, 0.5044, 0.8499], ["O", 0.8919, 0.1829, 0.9591], ["O", 0.2562, 0.6873, 0.8465], ["Ti", 0.2944, 0.3751, 0.881], ["O", 0.6614, 0.342, 0.6435], ["O", 0.0063, 0.4271, 0.9028], ["Ti", 0.0081, 0.1433, 0.937], ["Ti", 0.826, 0.992, 0.6624], ["Ti", 0.704, 0.1901, 0.7202], ["O", 0.2752, 0.103, 0.7012], ["O", 0.5118, 0.6561, 0.6888], ["O", 0.6794, 0.511, 0.6899], ["Y", 0.8157, 0.8158, 0.9292], ["O", 0.9038, 0.0234, 0.9092], ["O", 0.814, 0.6528, 0.9621], ["Ti", 0.6773, 0.725, 0.7764], ["Y", 0.4825, 0.8608, 0.6698], ["Ti", 0.2148, 0.0628, 0.7639], ["O", 0.0348, 0.1662, 0.6908], ["O", 0.7582, 0.4785, 0.9125], ["O", 0.3428, 0.2106, 0.9611], ["Ti", 0.1562, 0.8374, 0.921], ["Y", 0.1267, 0.4544, 0.8146], ["Ti", 0.6702, 0.6516, 0.6721], ["O", 0.1929, 0.3432, 0.7412], ["O", 0.9987, 0.8302, 0.907], ["O", 0.7488, 0.0333, 0.7971], ["O", 0.7277, 0.4937, 0.8581], ["O", 0.8282, 0.8849, 0.7579], ["O", 0.3621, 0.6677, 0.6426], ["O", 0.1574, 0.8248, 0.9596], ["O", 0.186, 0.6936, 0.9061], ["Y", 0.4644, 0.2862, 0.6724], ["Y", 0.0154, 0.3459, 0.6727], ["O", 0.3162, 0.687, 0.7595], ["O", 0.8278, 0.3464, 0.6919], ["Ti", 0.5056, 0.8518, 0.9441], ["O", 0.5697, 0.5548, 0.7579], ["O", 0.0873, 0.0766, 0.7429], ["O", 0.073, 0.6289, 0.796], ["O", 0.5064, 0.5033, 0.6457], ["Y", 0.0625, 0.0085, 0.874], ["Y", 0.379, 0.5553, 0.7313], ["O", 0.2261, 0.9111, 0.7502], ["Ti", 0.1307, 0.562, 0.8747], ["Y", 0.8076, 0.3537, 0.8791], ["Y", 0.5814, 0.3693, 0.7706], ["Ti", 0.8035, 0.4654, 0.6647], ["O", 0.3272, 0.8793, 0.7986], ["O", 0.0349, 0.6115, 0.7415], ["O", 0.3473, 0.6969, 0.9609], ["O", 0.5558, 0.742, 0.7997], ["O", 0.6181, 0.1746, 0.8984], ["O", 0.472, 0.2972, 0.8104], ["Y", 0.9056, 0.6345, 0.8256], ["Y", 0.1568, 0.5194, 0.9381], ["O", 0.869, 0.9421, 0.8489], ["O", 0.3507, 0.8861, 0.7019], ["O", 0.1706, 0.2214, 0.9114], ["O", 0.3041, 0.1499, 0.6426], ["O", 0.544, 0.0583, 0.745], ["Ti", 0.7491, 0.9172, 0.7246], ["O", 0.5021, 0.0023, 0.9606], ["O", 0.191, 0.3757, 0.643], ["O", 0.7616, 0.7035, 0.809], ["O", 0.9856, 0.3627, 0.7767], ["O", 0.1617, 0.8215, 0.6435], ["O", 0.7448, 0.3316, 0.7459], ["O", 0.655, 0.8402, 0.9598], ["O", 0.288, 0.4081, 0.8058], ["Ti", 0.3035, 0.2659, 0.8183], ["O", 0.4785, 0.5007, 0.9626], ["O", 0.9724, 0.5024, 0.9626], ["O", 0.3544, 0.3762, 0.696], ["O", 0.9706, 0.978, 0.6431], ["O", 0.4706, 0.4958, 0.8632], ["Ti", 0.1875, 0.2251, 0.7139], ["O", 0.527, 0.8917, 0.9073], ["Y", 0.1407, 0.9685, 0.6657], ["Ti", 0.8076, 0.4921, 0.9487], ["Ti", 0.5729, 0.0165, 0.8739], ["O", 0.1753, 0.3434, 0.9612], ["O", 0.8607, 0.1562, 0.6439], ["Ti", 0.1846, 0.7319, 0.7644], ["O", 0.8001, 0.8347, 0.6927], ["O", 0.4637, 0.354, 0.9099], ["O", 0.7546, 0.1624, 0.8565], ["O", 0.3174, 0.4883, 0.9146], ["O", 0.6861, 0.6845, 0.8929], ["O", 0.2455, 0.2144, 0.8574], ["O", 0.6776, 0.8447, 0.6435], ["Ti", 0.6164, 0.5015, 0.886], ["Ti", 0.3489, 0.3683, 0.9405], ["O", 0.7969, 0.4858, 0.7903], ["Y", 0.4736, 0.1642, 0.9299], ["Ti", 0.8209, 0.0705, 0.8332], ["O", 0.2241, 0.5167, 0.6922], ["O", 0.283, 0.0049, 0.91], ["O", 0.5053, 0.0147, 0.6424], ["O", 0.3825, 0.1962, 0.7522]]}, "structure_after_r2scan": {"lattice_angstrom": [[9.567, 5.524, 0.0], [-9.567, 5.524, 0.0], [0.0, 0.0, 46.475]], "sites_fractional": [["Ga", 0.9986, 0.5005, 0.6043], ["Ga", 0.1688, 0.8293, 0.6036], ["Ga", 0.9989, 0.9968, 0.6039], ["Ga", 0.1709, 0.336, 0.6033], ["Ga", 0.3373, 0.6666, 0.6028], ["Ga", 0.33, 0.1603, 0.6035], ["Ga", 0.5031, 0.4995, 0.6043], ["Ga", 0.6668, 0.8334, 0.6027], ["Ga", 0.5009, 0.0008, 0.6035], ["Ga", 0.6668, 0.3313, 0.6025], ["Ga", 0.8345, 0.6666, 0.6051], ["Ga", 0.8362, 0.1653, 0.604], ["N", 0.1674, 0.6613, 0.59], ["N", 0.3335, 0.9978, 0.589], ["N", 0.1646, 0.1656, 0.5904], ["N", 0.3384, 0.4999, 0.5894], ["N", 0.502, 0.8337, 0.5891], ["N", 0.4987, 0.3305, 0.5904], ["N", 0.6683, 0.6664, 0.5905], ["N", 0.8343, 0.9992, 0.5895], ["N", 0.6718, 0.1682, 0.59], ["N", 0.8329, 0.5005, 0.59], ["N", 0.9995, 0.8309, 0.5902], ["N", 0.0016, 0.3344, 0.5907], ["Ga", 0.1667, 0.6659, 0.5481], ["Ga", 0.3333, 0.9996, 0.5478], ["Ga", 0.1662, 0.1664, 0.5482], ["Ga", 0.3343, 0.5002, 0.5478], ["Ga", 0.5003, 0.8336, 0.5477], ["Ga", 0.4994, 0.333, 0.5482], ["Ga", 0.6671, 0.6665, 0.5482], ["Ga", 0.8337, 0.0001, 0.5478], ["Ga", 0.6675, 0.1666, 0.548], ["Ga", 0.8336, 0.5007, 0.5481], ["Ga", 0.9996, 0.8328, 0.5483], ["Ga", 0.0001, 0.3337, 0.5484], ["N", 0.0, 0.5, 0.5341], ["N", 0.1667, 0.8333, 0.5341], ["N", 0.0, 0.0, 0.5341], ["N", 0.1667, 0.3333, 0.5341], ["N", 0.3333, 0.6667, 0.5341], ["N", 0.3333, 0.1667, 0.5341], ["N", 0.5, 0.5, 0.5341], ["N", 0.6667, 0.8333, 0.5341], ["N", 0.5, 0.0, 0.5341], ["N", 0.6667, 0.3333, 0.5341], ["N", 0.8333, 0.6667, 0.5341], ["N", 0.8333, 0.1667, 0.5341], ["Ga", 0.0, 0.5, 0.4919], ["Ga", 0.1667, 0.8333, 0.4919], ["Ga", 0.0, 0.0, 0.4919], ["Ga", 0.1667, 0.3333, 0.4919], ["Ga", 0.3333, 0.6667, 0.4919], ["Ga", 0.3333, 0.1667, 0.4919], ["Ga", 0.5, 0.5, 0.4919], ["Ga", 0.6667, 0.8333, 0.4919], ["Ga", 0.5, 0.0, 0.4919], ["Ga", 0.6667, 0.3333, 0.4919], ["Ga", 0.8333, 0.6667, 0.4919], ["Ga", 0.8333, 0.1667, 0.4919], ["N", 0.1667, 0.6667, 0.4782], ["N", 0.3333, 1.0, 0.4782], ["N", 0.1667, 0.1667, 0.4782], ["N", 0.3333, 0.5, 0.4782], ["N", 0.5, 0.8333, 0.4782], ["N", 0.5, 0.3333, 0.4782], ["N", 0.6667, 0.6667, 0.4782], ["N", 0.8333, 1.0, 0.4782], ["N", 0.6667, 0.1667, 0.4782], ["N", 0.8333, 0.5, 0.4782], ["N", 0.0, 0.8333, 0.4782], ["N", 1.0, 0.3333, 0.4782], ["Ga", 0.1667, 0.6667, 0.4361], ["Ga", 0.3333, 1.0, 0.4361], ["Ga", 0.1667, 0.1667, 0.4361], ["Ga", 0.3333, 0.5, 0.4361], ["Ga", 0.5, 0.8333, 0.4361], ["Ga", 0.5, 0.3333, 0.4361], ["Ga", 0.6667, 0.6667, 0.4361], ["Ga", 0.8333, 1.0, 0.4361], ["Ga", 0.6667, 0.1667, 0.4361], ["Ga", 0.8333, 0.5, 0.4361], ["Ga", 0.0, 0.8333, 0.4361], ["Ga", 1.0, 0.3333, 0.4361], ["N", 0.0, 0.5, 0.4223], ["N", 0.1667, 0.8333, 0.4223], ["N", 0.0, 0.0, 0.4223], ["N", 0.1667, 0.3333, 0.4223], ["N", 0.3333, 0.6667, 0.4223], ["N", 0.3333, 0.1667, 0.4223], ["N", 0.5, 0.5, 0.4223], ["N", 0.6667, 0.8333, 0.4223], ["N", 0.5, 0.0, 0.4223], ["N", 0.6667, 0.3333, 0.4223], ["N", 0.8333, 0.6667, 0.4223], ["N", 0.8333, 0.1667, 0.4223], ["Ga", 0.0, 0.5, 0.3802], ["Ga", 0.1667, 0.8333, 0.3802], ["Ga", 0.0, 0.0, 0.3802], ["Ga", 0.1667, 0.3333, 0.3802], ["Ga", 0.3333, 0.6667, 0.3802], ["Ga", 0.3333, 0.1667, 0.3802], ["Ga", 0.5, 0.5, 0.3802], ["Ga", 0.6667, 0.8333, 0.3802], ["Ga", 0.5, 0.0, 0.3802], ["Ga", 0.6667, 0.3333, 0.3802], ["Ga", 0.8333, 0.6667, 0.3802], ["Ga", 0.8333, 0.1667, 0.3802], ["N", 0.1667, 0.6667, 0.3664], ["N", 0.3333, 1.0, 0.3664], ["N", 0.1667, 0.1667, 0.3664], ["N", 0.3333, 0.5, 0.3664], ["N", 0.5, 0.8333, 0.3664], ["N", 0.5, 0.3333, 0.3664], ["N", 0.6667, 0.6667, 0.3664], ["N", 0.8333, 1.0, 0.3664], ["N", 0.6667, 0.1667, 0.3664], ["N", 0.8333, 0.5, 0.3664], ["N", 0.0, 0.8333, 0.3664], ["N", 1.0, 0.3333, 0.3664], ["H", 0.3333, 1.0, 0.3445], ["H", 0.1667, 0.1667, 0.3445], ["H", 0.3333, 0.5, 0.3445], ["H", 0.5, 0.8333, 0.3445], ["H", 0.6667, 0.6667, 0.3445], ["H", 0.6667, 0.1667, 0.3445], ["H", 0.8333, 0.5, 0.3445], ["H", 0.0, 0.8333, 0.3445], ["H", 1.0, 0.3333, 0.3445], ["Ga", 0.9958, 0.5004, 0.002], ["Ga", 0.1654, 0.8333, 0.9982], ["Ga", 0.999, 0.9996, 0.9994], ["Ga", 0.1661, 0.3341, 0.0009], ["Ga", 0.3344, 0.6694, 0.0007], ["Ga", 0.3312, 0.1709, 0.9996], ["Ga", 0.4991, 0.5011, 0.0009], ["Ga", 0.6668, 0.8355, 0.9999], ["Ga", 0.5001, 0.0028, 0.0005], ["Ga", 0.661, 0.3291, 0.0027], ["Ga", 0.8312, 0.6685, 0.0015], ["Ga", 0.8401, 0.1687, 0.9966], ["N", 0.1659, 0.6678, 0.0135], ["N", 0.3319, 0.0023, 0.0127], ["N", 0.1637, 0.1661, 0.0139], ["N", 0.3323, 0.5024, 0.0143], ["N", 0.5006, 0.8359, 0.0139], ["N", 0.4976, 0.334, 0.015], ["N", 0.6652, 0.6693, 0.014], ["N", 0.833, 0.0009, 0.0132], ["N", 0.6713, 0.1659, 0.0131], ["N", 0.829, 0.5001, 0.0147], ["N", 0.0001, 0.8338, 0.0134], ["N", 0.9996, 0.335, 0.0139], ["Ga", 0.1669, 0.6673, 0.0557], ["Ga", 0.3328, 0.0004, 0.0552], ["Ga", 0.1662, 0.1664, 0.0558], ["Ga", 0.3329, 0.5003, 0.056], ["Ga", 0.5004, 0.8337, 0.0559], ["Ga", 0.4991, 0.3333, 0.0564], ["Ga", 0.6663, 0.6672, 0.056], ["Ga", 0.8335, 0.0006, 0.0552], ["Ga", 0.6683, 0.166, 0.0555], ["Ga", 0.8328, 0.5002, 0.0565], ["Ga", 0.0006, 0.834, 0.0556], ["Ga", 0.9995, 0.3327, 0.0557], ["N", 0.0, 0.5, 0.0697], ["N", 0.1667, 0.8333, 0.0697], ["N", 0.0, 0.0, 0.0697], ["N", 0.1667, 0.3333, 0.0697], ["N", 0.3333, 0.6667, 0.0697], ["N", 0.3333, 0.1667, 0.0697], ["N", 0.5, 0.5, 0.0697], ["N", 0.6667, 0.8333, 0.0697], ["N", 0.5, 0.0, 0.0697], ["N", 0.6667, 0.3333, 0.0697], ["N", 0.8333, 0.6667, 0.0697], ["N", 0.8333, 0.1667, 0.0697], ["Ga", 0.0, 0.5, 0.1118], ["Ga", 0.1667, 0.8333, 0.1118], ["Ga", 0.0, 0.0, 0.1118], ["Ga", 0.1667, 0.3333, 0.1118], ["Ga", 0.3333, 0.6667, 0.1118], ["Ga", 0.3333, 0.1667, 0.1118], ["Ga", 0.5, 0.5, 0.1118], ["Ga", 0.6667, 0.8333, 0.1118], ["Ga", 0.5, 0.0, 0.1118], ["Ga", 0.6667, 0.3333, 0.1118], ["Ga", 0.8333, 0.6667, 0.1118], ["Ga", 0.8333, 0.1667, 0.1118], ["N", 0.1667, 0.6667, 0.1255], ["N", 0.3333, 1.0, 0.1255], ["N", 0.1667, 0.1667, 0.1255], ["N", 0.3333, 0.5, 0.1255], ["N", 0.5, 0.8333, 0.1255], ["N", 0.5, 0.3333, 0.1255], ["N", 0.6667, 0.6667, 0.1255], ["N", 0.8333, 1.0, 0.1255], ["N", 0.6667, 0.1667, 0.1255], ["N", 0.8333, 0.5, 0.1255], ["N", 0.0, 0.8333, 0.1255], ["N", 1.0, 0.3333, 0.1255], ["Ga", 0.1667, 0.6667, 0.1676], ["Ga", 0.3333, 1.0, 0.1676], ["Ga", 0.1667, 0.1667, 0.1676], ["Ga", 0.3333, 0.5, 0.1676], ["Ga", 0.5, 0.8333, 0.1676], ["Ga", 0.5, 0.3333, 0.1676], ["Ga", 0.6667, 0.6667, 0.1676], ["Ga", 0.8333, 1.0, 0.1676], ["Ga", 0.6667, 0.1667, 0.1676], ["Ga", 0.8333, 0.5, 0.1676], ["Ga", 0.0, 0.8333, 0.1676], ["Ga", 1.0, 0.3333, 0.1676], ["N", 0.0, 0.5, 0.1814], ["N", 0.1667, 0.8333, 0.1814], ["N", 0.0, 0.0, 0.1814], ["N", 0.1667, 0.3333, 0.1814], ["N", 0.3333, 0.6667, 0.1814], ["N", 0.3333, 0.1667, 0.1814], ["N", 0.5, 0.5, 0.1814], ["N", 0.6667, 0.8333, 0.1814], ["N", 0.5, 0.0, 0.1814], ["N", 0.6667, 0.3333, 0.1814], ["N", 0.8333, 0.6667, 0.1814], ["N", 0.8333, 0.1667, 0.1814], ["Ga", 0.0, 0.5, 0.2235], ["Ga", 0.1667, 0.8333, 0.2235], ["Ga", 0.0, 0.0, 0.2235], ["Ga", 0.1667, 0.3333, 0.2235], ["Ga", 0.3333, 0.6667, 0.2235], ["Ga", 0.3333, 0.1667, 0.2235], ["Ga", 0.5, 0.5, 0.2235], ["Ga", 0.6667, 0.8333, 0.2235], ["Ga", 0.5, 0.0, 0.2235], ["Ga", 0.6667, 0.3333, 0.2235], ["Ga", 0.8333, 0.6667, 0.2235], ["Ga", 0.8333, 0.1667, 0.2235], ["N", 0.1667, 0.6667, 0.2373], ["N", 0.3333, 1.0, 0.2373], ["N", 0.1667, 0.1667, 0.2373], ["N", 0.3333, 0.5, 0.2373], ["N", 0.5, 0.8333, 0.2373], ["N", 0.5, 0.3333, 0.2373], ["N", 0.6667, 0.6667, 0.2373], ["N", 0.8333, 1.0, 0.2373], ["N", 0.6667, 0.1667, 0.2373], ["N", 0.8333, 0.5, 0.2373], ["N", 0.0, 0.8333, 0.2373], ["N", 1.0, 0.3333, 0.2373], ["H", 0.3333, 1.0, 0.2593], ["H", 0.1667, 0.1667, 0.2593], ["H", 0.3333, 0.5, 0.2593], ["H", 0.5, 0.8333, 0.2593], ["H", 0.6667, 0.6667, 0.2593], ["H", 0.6667, 0.1667, 0.2593], ["H", 0.8333, 0.5, 0.2593], ["H", 0.0, 0.8333, 0.2593], ["H", 1.0, 0.3333, 0.2593], ["O", 0.4109, 0.9754, 0.8552], ["O", 0.657, 0.3273, 0.9627], ["O", 0.5861, 0.7911, 0.7411], ["Y", 0.5173, 0.8869, 0.778], ["Ti", 0.9147, 0.4498, 0.7651], ["Y", 0.6356, 0.718, 0.8433], ["O", 0.5515, 0.1754, 0.6999], ["O", 0.7046, 0.0014, 0.6915], ["Ti", 0.3443, 0.5161, 0.6643], ["O", 0.9593, 0.4799, 0.6442], ["O", 0.0965, 0.8271, 0.8433], ["O", 0.1861, 0.4235, 0.8627], ["Ti", 0.3931, 0.0358, 0.7197], ["Ti", 0.2643, 0.8385, 0.8348], ["O", 0.1727, 0.0856, 0.8002], ["O", 0.608, 0.8913, 0.8506], ["O", 0.8088, 0.6398, 0.6451], ["Y", 0.9572, 0.1253, 0.774], ["O", 0.9826, 0.194, 0.8224], ["O", 0.9894, 0.9915, 0.9596], ["O", 0.8147, 0.0974, 0.7377], ["O", 0.9784, 0.4862, 0.8494], ["O", 0.8878, 0.177, 0.9583], ["O", 0.248, 0.6713, 0.845], ["Ti", 0.2931, 0.3639, 0.8813], ["O", 0.6624, 0.3379, 0.6432], ["O", 0.0039, 0.4134, 0.9023], ["Ti", 0.0043, 0.1361, 0.9366], ["Ti", 0.835, 0.9916, 0.6626], ["Ti", 0.7034, 0.1731, 0.7195], ["O", 0.2838, 0.1136, 0.7017], ["O", 0.5167, 0.6559, 0.6875], ["O", 0.6824, 0.5069, 0.6891], ["Y", 0.8125, 0.8089, 0.9288], ["O", 0.9007, 0.016, 0.9085], ["O", 0.812, 0.6477, 0.9613], ["Ti", 0.6786, 0.7133, 0.7757], ["Y", 0.4839, 0.8577, 0.6708], ["Ti", 0.2165, 0.0475, 0.7648], ["O", 0.038, 0.1697, 0.6917], ["O", 0.7556, 0.4667, 0.9125], ["O", 0.3389, 0.2019, 0.9606], ["Ti", 0.1539, 0.8284, 0.9206], ["Y", 0.1181, 0.4331, 0.815], ["Ti", 0.676, 0.6503, 0.6713], ["O", 0.2112, 0.349, 0.741], ["O", 0.997, 0.8228, 0.9063], ["O", 0.7421, 0.0135, 0.7974], ["O", 0.7249, 0.4829, 0.8581], ["O", 0.8327, 0.8734, 0.7575], ["O", 0.3708, 0.6696, 0.6418], ["O", 0.1556, 0.8187, 0.9592], ["O", 0.1788, 0.6818, 0.9053], ["Y", 0.469, 0.2883, 0.6725], ["Y", 0.0212, 0.3472, 0.6729], ["O", 0.3186, 0.6866, 0.7561], ["O", 0.8271, 0.3372, 0.6911], ["Ti", 0.5031, 0.8454, 0.9443], ["O", 0.5762, 0.5442, 0.7568], ["O", 0.0984, 0.0787, 0.7441], ["O", 0.0693, 0.6069, 0.7947], ["O", 0.5095, 0.5009, 0.6449], ["Y", 0.0573, 0.9972, 0.8734], ["Y", 0.389, 0.5536, 0.7302], ["O", 0.2131, 0.8927, 0.7481], ["Ti", 0.1265, 0.5484, 0.8743], ["Y", 0.8024, 0.3397, 0.8792], ["Y", 0.584, 0.3585, 0.7712], ["Ti", 0.8041, 0.4575, 0.6651], ["O", 0.3186, 0.8641, 0.7971], ["O", 0.0293, 0.5918, 0.7407], ["O", 0.3442, 0.6899, 0.9604], ["O", 0.5526, 0.7261, 0.7987], ["O", 0.6106, 0.1613, 0.8977], ["O", 0.4737, 0.289, 0.8107], ["Y", 0.9035, 0.6182, 0.8251], ["Y", 0.154, 0.5112, 0.9376], ["O", 0.8638, 0.9246, 0.8483], ["O", 0.3315, 0.8959, 0.6955], ["O", 0.1665, 0.213, 0.9113], ["O", 0.3127, 0.1447, 0.6427], ["O", 0.5405, 0.0302, 0.7413], ["Ti", 0.7525, 0.9084, 0.7247], ["O", 0.5009, 0.998, 0.9602], ["O", 0.1938, 0.3764, 0.6425], ["O", 0.7601, 0.688, 0.8083], ["O", 0.9853, 0.342, 0.7761], ["O", 0.1606, 0.8143, 0.6418], ["O", 0.7446, 0.3128, 0.7461], ["O", 0.6547, 0.8352, 0.9592], ["O", 0.2796, 0.3874, 0.8054], ["Ti", 0.3033, 0.252, 0.8191], ["O", 0.4798, 0.4948, 0.962], ["O", 0.9704, 0.4958, 0.962], ["O", 0.356, 0.3775, 0.6945], ["O", 0.9828, 0.978, 0.6442], ["O", 0.469, 0.4837, 0.8628], ["Ti", 0.1927, 0.2267, 0.714], ["O", 0.5191, 0.8778, 0.9074], ["Y", 0.1564, 0.9608, 0.667], ["Ti", 0.8048, 0.4853, 0.9488], ["Ti", 0.5667, 0.0025, 0.8735], ["O", 0.1743, 0.3376, 0.961], ["O", 0.8688, 0.1539, 0.6436], ["Ti", 0.1787, 0.7173, 0.7632], ["O", 0.8037, 0.8311, 0.6925], ["O", 0.4584, 0.3437, 0.9096], ["O", 0.7438, 0.1483, 0.8556], ["O", 0.3145, 0.4792, 0.9143], ["O", 0.685, 0.6744, 0.8925], ["O", 0.2432, 0.2025, 0.858], ["O", 0.6877, 0.845, 0.6432], ["Ti", 0.6143, 0.4911, 0.8861], ["Ti", 0.3466, 0.3609, 0.9408], ["O", 0.7957, 0.4664, 0.7907], ["Y", 0.4708, 0.1549, 0.93], ["Ti", 0.8111, 0.0516, 0.8339], ["O", 0.2291, 0.5202, 0.6914], ["O", 0.2837, 0.9934, 0.9089], ["O", 0.5153, 0.0049, 0.6415], ["O", 0.3908, 0.1713, 0.7534]]}, "definitions": "The barrier for holes is the channel's valence edge less the insulator's, and that for electrons is the insulator's conduction edge less the channel's. By our own rule, the glass's valence edge passes over one filled level for every 20 anions, which in oxides usually puts it 0.2 to 0.7 eV under the highest, and with nitrogen can put it further. Its conduction edge passes over up to as many empty levels that are spread over fewer than ten atoms.", "run_times": ["r²SCAN and HSE06 on the channel's crystal (4 atoms): 11 s on 16 vCPUs (Intel Xeon).", "melt, quench and vibrations of the glass with PET-MAD, 6 runs (98 atoms): 1,936 to 2,183 s each on 4 vCPUs (AMD EPYC).", "r²SCAN relaxation of the glass in the DFT code, 6 runs (98 atoms): 217 to 572 s each on 16 vCPUs (AMD EPYC, Intel Xeon).", "levels of the glass in the DFT code, once with HSE06 and twice with dielectric-dependent PBE0, 6 runs (98 atoms): 278 to 451 s each on 16 vCPUs (AMD EPYC).", "melt and quench of the insulator on the channel with PET-MAD, 10 runs (289 atoms): 900 to 3,690 s each on 16 vCPUs (AMD EPYC, Intel Xeon).", "r²SCAN relaxation of the stack in the DFT code, 10 runs (379 atoms): 328 to 873 s each on 16 vCPUs (AMD EPYC, Intel Xeon)."]}